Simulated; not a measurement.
{"title": "Later ligand exchange, on amorphous SiO₂ with 4.1 OH per nm²: first ZrCp(NMe₂)₃ binds at O–H and loses NMe₂ as HNMe₂; then the grafted group loses NMe₂ as HNMe₂ to another O–H; and in this step the grafted group loses NMe₂ as HNMe₂ to another O–H", "sort": "later ligand exchange", "process": "Steps of this sort occur in a precursor's half-cycle of atomic layer deposition. These molecules and this surface are one of many combinations that were calculated for comparison, and need not be a working process.", "equation": "O–H* + (O)₂Zr(C₅H₅)(NMe₂)* → (O)₃Zr(C₅H₅)* + HNMe₂", "notation": "A star marks what is bound to the surface. The atoms before a grafted atom count the surface's hydrogens that its ligands have taken, and it may be bonded to more. Cp is cyclopentadienyl and NMe₂ is dimethylamido.", "surface": "amorphous SiO₂ with 4.1 OH per nm², carrying the product of O–H* + ZrCp(NMe₂)₃ → O–Zr(C₅H₅)(NMe₂)₂* + HNMe₂, and then of O–H* + O–Zr(C₅H₅)(NMe₂)₂* → (O)₂Zr(C₅H₅)(NMe₂)* + HNMe₂. Its Zr atom is bonded to two O of the face's own", "molecules": ["ZrCp(NMe₂)₃, (cyclopentadienyl)tris(dimethylamido)zirconium", "HNMe₂, dimethylamine"], "series": [{"series": "on several surfaces: first ZrCp(NMe₂)₃ binds at X–H and loses NMe₂ as HNMe₂; then the grafted group loses NMe₂ as HNMe₂ to another X–H; and in this step the grafted group loses NMe₂ as HNMe₂ to another X–H", "what_changes": "the surface", "here": "amorphous SiO₂ with 4.1 OH per nm²"}, {"series": "on amorphous SiO₂ with 4.1 OH per nm²: first M(C₅H₅)(NMe₂)₃ binds at O–H and loses NMe₂ as HNMe₂; then the grafted group loses NMe₂ as HNMe₂ to another O–H; and in this step the grafted group loses NMe₂ as HNMe₂ to another O–H", "what_changes": "the central atom M", "here": "Zr"}, {"series": "on amorphous SiO₂ with 4.1 OH per nm²: first a precursor of Zr binds at O–H and loses NMe₂ as HNMe₂; then the grafted group loses NMe₂ as HNMe₂ to another O–H; and in this step the grafted group loses NMe₂ as HNMe₂ to another O–H", "what_changes": "the rest of the precursor", "here": "ZrCp(NMe₂)₃"}, {"series": "on amorphous SiO₂ with 4.1 OH per nm²: ZrCp(NMe₂)₃ loses one NMe₂ after another, the first as it arrives from the gas", "what_changes": "the number of ligands already lost", "here": 2}], "method": {"slab": "The slab was cut from a glass that the learned potential PET-MAD-S 1.6 quenched from the melt, and that r²SCAN+rVV10 relaxed to zero stress. Its lower part is held, and the cut bonds there are capped with H or OH. That potential chose which silanols to condense, and annealed the top, and r²SCAN+rVV10 then chose among several forms. This is one patch of 1.5 nm² of one glass, whose sites differ from each other and from other patches'. It has strained small rings, and hollows about 5 Å deep. The first exchange was kept to silanols with another Si's within 3.2 Å, so that a second is in reach. For this record DFT relaxed all but the 34 held atoms of the slab's 119 (ZrSi₂₉C₇H₂₁NO₆₀), in a periodic cell of 12.05 by 12.04 Å at 91° (1.45 nm²) that is 27.5 Å high.", "dft": "Plane-wave PAW DFT in our DFT code, with a cutoff of 540 eV (around which the plane waves fade out), the Γ point alone, Gaussian smearing of 0.01 eV and a dipole correction. Each gas is one molecule in a box, at the same cutoff. Structures were converged on r²SCAN+rVV10's own forces, to 0.03 eV/Å unless a doubt says otherwise, by our optimiser, in which a learned potential only chooses the next point. Each energy is then a single point with a search for lower electronic states, magnetic ones included. The values in HSE06-D3(BJ), rev-vdW-DF2, RPBE and ωB97M-V are such single points on r²SCAN+rVV10's structures, and not those methods' own minima or saddles. RPBE has no dispersion term, so can put a state that dispersion binds, as it does a large adsorbed molecule, far too high.", "search": "Paths were searched with the potential PET-MAD (PET-MAD-S 1.6, learned from r²SCAN without spin), with D3(BJ) added. From 4 choices of reacting atoms it relaxed 196 poses with the bonds half made, tried to climb from 32 of them to saddles, and drove the bonds from 20 other starts, and found 47 paths, repeats included. The choices were of these sorts: at an OH bonded to one Si, with that group's own hydrogen; at an OH bonded to one Si, with the proton of a neighbour, an OH bonded to one Si. A second learned potential made 140 further searches for saddles. 8 of the lowest paths were then tried in DFT. The record gives one that runs downhill from the gas if there is one, and otherwise the lowest, preferring those without side reactions. Each saddle has a negative curvature in DFT, and was followed down on both sides. A lower path, or another reaction altogether, may exist.", "zero_point_terms": "They are harmonic, from the vibrations of 16 atoms at and around the reacting bonds, with all the others held. Each is for r²SCAN+rVV10's own states, and needn't suit a method whose value is between others.", "warnings": "The optimiser's points go through the program's interface for dynamics, which can warn of a trajectory's energy whenever the search jumps to an unrelated structure. A real change of electronic state at a given structure shows against its single point, and is then listed as a doubt."}, "known_errors": ["This sort of step missed our check against measurements. Against 4 measured apparent activation energies, of silanes with silica's OH and of water with Al–CH₃, with zero-point terms added, r²SCAN+rVV10 was off by 0.27 eV on average (31% of their mean size), and too low in 2. On the same structures the error was 0.26 eV (30%) in HSE06-D3(BJ), 0.28 eV (33%) in rev-vdW-DF2, 0.48 eV (56%) in RPBE. Of 5 differences over 0.3 eV between those cases, r²SCAN+rVV10 had the right sign in 3, and was off by 0.45 eV (55%) on average. One reference was measured in supercritical CO₂, and one is our slope through two measured rates. No barrier of a metal precursor, or on a nitride, was checked. As a rough test of energies, one molecule's ligand exchanges in r²SCAN+rVV10 released this share of a whole cycle's measured heat, which includes the film's condensation: 72% for Al₂O₃.", "In 97 random steps of this kind, searched with one potential, a second search with twice the tries found a path more than 0.1 eV lower, or one with no barrier, in 16, where barriers averaged 0.9 eV. Three slower ones hadn't ended, and neither search can find a mechanism that wasn't among its routes.", "On our structures, mostly of non-metals, VASP's single points repeated 133 of r²SCAN+rVV10's barriers to 0.008 eV on average (1% of their mean size), and 159 reaction energies to 0.012 eV (1%). A finer k-mesh moved such values by under 0.01 eV on average (under 1%), and by 0.17 eV at most.", "Energies are electronic ones, extrapolated to no smearing, with no zero-point, thermal or entropy terms and no spin–orbit coupling. They hold for this slab and coverage, and the slab's size wasn't varied for this case."], "doubts": ["Some of these results are doubtful; see the notes after them."], "reacting_bonds": {"site_and_mechanism": "at an OH bonded to one Si, with the proton of a neighbour, an OH bonded to one Si", "bonds_to_form": ["H98–N112", "Zr100–O95"], "bonds_to_break": ["O97–H98"], "pairs_that_the_search_drew_together": ["H96–O97"], "bonds_free_to_break_or_stay": ["Zr100–N112", "O95–H96"]}, "outcome": "Two saddles were found on the path. The path's largest rise is from the path's end to the products apart.", "values": [{"quantity": "barrier", "definition": "The energy of saddle 1 less that of the surface before the step. It's the path's largest rise from a minimum to a later saddle. The path itself starts 0.04 eV above the latter, and no barrier between those two was calculated.", "eV": {"r²SCAN+rVV10": 0.19, "HSE06-D3(BJ)": 0.26, "rev-vdW-DF2": 0.17, "RPBE": 0.19, "ωB97M-V": 0.3}, "agreement": "The slab's 4 methods with dispersion span 0.13 eV, or 68% of r²SCAN+rVV10's value.", "zero_point_term_to_add_eV": {"r²SCAN+rVV10": -0.11}}, {"quantity": "reverse barrier", "definition": "The energy of saddle 1 less that of the path's end. It's the largest such rise on the way back from the path's end.", "eV": {"r²SCAN+rVV10": 0.57, "HSE06-D3(BJ)": 0.48, "rev-vdW-DF2": 0.44, "RPBE": 0.14, "ωB97M-V": 0.75}, "agreement": "The slab's 4 methods with dispersion span 0.31 eV, or 54% of r²SCAN+rVV10's value.", "zero_point_term_to_add_eV": {"r²SCAN+rVV10": -0.19}}, {"quantity": "largest rise", "definition": "Each method's own largest rise from one state to a later one, between the reactants and the products, among the states that it calculated. In r²SCAN+rVV10 it's from the path's end to the products apart.", "eV": {"r²SCAN+rVV10": 0.63, "HSE06-D3(BJ)": 0.55, "rev-vdW-DF2": 0.56, "RPBE": 0.19, "ωB97M-V": 0.61}, "agreement": "The slab's 4 methods with dispersion span 0.08 eV, or 13% of r²SCAN+rVV10's value.", "zero_point_term_to_add_eV": {"r²SCAN+rVV10": -0.1}}, {"quantity": "reaction energy", "definition": "The energy of the products apart less that of the surface before the step. It's negative where the step releases energy. The surface after was relaxed from this path's end, and may not be in its lowest form.", "eV": {"r²SCAN+rVV10": 0.24, "HSE06-D3(BJ)": 0.33, "rev-vdW-DF2": 0.29, "RPBE": -0.17, "ωB97M-V": 0.16}, "agreement": "The slab's 4 methods with dispersion agree on the sign, and span 0.17 eV, or 71% of r²SCAN+rVV10's value. RPBE, without dispersion, has the opposite sign to r²SCAN+rVV10.", "zero_point_term_to_add_eV": {"r²SCAN+rVV10": -0.02}}, {"quantity": "reaction energy before anything leaves", "definition": "The energy of the path's end less that of the surface before the step.", "eV": {"r²SCAN+rVV10": -0.39, "HSE06-D3(BJ)": -0.22, "rev-vdW-DF2": -0.27, "RPBE": 0.04, "ωB97M-V": -0.45}, "agreement": "The slab's 4 methods with dispersion agree on the sign, and span 0.23 eV, or 59% of r²SCAN+rVV10's value. RPBE, without dispersion, has the opposite sign to r²SCAN+rVV10.", "zero_point_term_to_add_eV": {"r²SCAN+rVV10": 0.08}}, {"quantity": "desorption energy of what leaves", "definition": "The energy of the products apart less that of the path's end. It includes the surface's relaxation afterwards, and no barrier to it was searched for.", "eV": {"r²SCAN+rVV10": 0.63, "HSE06-D3(BJ)": 0.55, "rev-vdW-DF2": 0.56, "RPBE": -0.22, "ωB97M-V": 0.61}, "agreement": "The slab's 4 methods with dispersion agree on the sign, and span 0.08 eV, or 13% of r²SCAN+rVV10's value. RPBE, without dispersion, has the opposite sign to r²SCAN+rVV10.", "zero_point_term_to_add_eV": {"r²SCAN+rVV10": -0.1}}], "rate_constants": {"about": "log₁₀ of rates in s⁻¹ over one saddle at one site, by harmonic transition-state theory. Each takes its method's energies, and r²SCAN+rVV10's quantum vibrations of the atoms that the zero-point terms cover, with those under 50 cm⁻¹ raised to that. The spread is that of the methods with dispersion. It isn't the whole error, since tunnelling, other paths, anharmonic motion and the other atoms' entropy are left out. None is given where a barrier is too low for the theory, or from a molecule that the method binds by under 3kT. They haven't been checked against measurements, and aren't rates of growth or etching.", "tables": [{"of": "From the surface before the step over saddle 1. Another stretch of the step rises by more than this barrier, so the whole step can be slower.", "rates": [{"celsius": 100, "log10_per_second": {"r²SCAN+rVV10": 11.5, "HSE06-D3(BJ)": 10.6, "rev-vdW-DF2": 11.7, "RPBE": 11.5, "ωB97M-V": 9.9}, "spread_in_decades": 1.8}, {"celsius": 200, "log10_per_second": {"r²SCAN+rVV10": 11.8, "HSE06-D3(BJ)": 11.0, "rev-vdW-DF2": 11.9, "RPBE": 11.7, "ωB97M-V": 10.5}, "spread_in_decades": 1.4}, {"celsius": 300, "log10_per_second": {"r²SCAN+rVV10": 11.9, "HSE06-D3(BJ)": 11.3, "rev-vdW-DF2": 12.0, "RPBE": 11.9, "ωB97M-V": 10.9}, "spread_in_decades": 1.1}, {"celsius": 400, "log10_per_second": {"r²SCAN+rVV10": 12.0, "HSE06-D3(BJ)": 11.5, "rev-vdW-DF2": 12.1, "RPBE": 12.0, "ωB97M-V": 11.1}, "spread_in_decades": 1.0}]}, {"of": "Backwards from the path's end over saddle 1. The molecule can desorb instead, so this doesn't rank gases by how readily they react.", "rates": [{"celsius": 100, "log10_per_second": {"r²SCAN+rVV10": 7.7, "HSE06-D3(BJ)": 9.0, "rev-vdW-DF2": 9.4, "RPBE": null, "ωB97M-V": 5.3}, "spread_in_decades": 4.1}, {"celsius": 200, "log10_per_second": {"r²SCAN+rVV10": 8.8, "HSE06-D3(BJ)": 9.9, "rev-vdW-DF2": 10.2, "RPBE": null, "ωB97M-V": 6.9}, "spread_in_decades": 3.3}, {"celsius": 300, "log10_per_second": {"r²SCAN+rVV10": 9.6, "HSE06-D3(BJ)": 10.5, "rev-vdW-DF2": 10.7, "RPBE": null, "ωB97M-V": 8.0}, "spread_in_decades": 2.7}, {"celsius": 400, "log10_per_second": {"r²SCAN+rVV10": 10.2, "HSE06-D3(BJ)": 10.9, "rev-vdW-DF2": 11.1, "RPBE": null, "ωB97M-V": 8.8}, "spread_in_decades": 2.3}]}]}, "notes": ["A separate search over sites and conformers found no product of this equation alone that lies more than 0.05 eV below this path's."], "states": {"about": "All of these are r²SCAN+rVV10's, unless a key names another method. An atom's number is its place in the cell, and a bonded neighbour is any atom within about 1.3 times the sum of the covalent radii, which at a saddle can be a mere contact. Energies count from the surface before the step, with any arriving gas far away. An imaginary wavenumber is from DFT's curvature along a direction that the optimiser's model gave, so its size is a lower limit. Stiff vibrations are the harmonic ones above 1300 cm⁻¹, of the atoms around the reacting bonds alone. A slab's gap and edges are those of the whole thin slab at its k-points, surface states and underside included, so they aren't the material's own. Where a molecule has no bound empty level, its LUMO is a state of its box. The dipole is the whole cell's, and is positive where its positive end is on top.", "in_order": [{"state": "the surface before the step", "is": "a minimum", "energy_eV": 0.0, "lengths_Å": {"H98–N112": 4.46, "Zr100–O95": 4.21, "O97–H98": 0.98, "H96–O97": 2.92, "Zr100–N112": 2.01, "O95–H96": 0.97}, "bonded_neighbours_Å": {"O95": "H96 0.97, Si72 1.63", "H96": "O95 0.97", "O97": "H98 0.98, Si74 1.60", "H98": "O97 0.98", "Zr100": "N112 2.01, O92 2.04, O99 2.08, C104 2.51, C102 2.51, C103 2.51, C105 2.51, C101 2.52, C113 2.73", "N112": "C111 1.44, C113 1.45, Zr100 2.01"}, "bader_charges_e": {"O95": -1.45, "H96": 0.62, "O97": -1.49, "H98": 0.66, "Zr100": 2.41, "N112": -1.23}, "gap_eV": {"r²SCAN+rVV10": 4.14, "HSE06-D3(BJ)": 5.06}, "band_edges_from_the_vacuum_eV": {"r²SCAN+rVV10": {"highest_filled": -5.65, "lowest_empty": -1.52}, "HSE06-D3(BJ)": {"highest_filled": -6.26, "lowest_empty": -1.2}}, "dipole_e_Å": -0.04}, {"state": "the path's start", "is": "a minimum", "energy_eV": 0.04, "lengths_Å": {"H98–N112": 1.88, "Zr100–O95": 3.89, "O97–H98": 0.99, "H96–O97": 1.84, "Zr100–N112": 2.08, "O95–H96": 0.96}}, {"state": "saddle 1", "is": "a saddle", "energy_eV": 0.19, "lengths_Å": {"H98–N112": 1.27, "Zr100–O95": 3.76, "O97–H98": 1.24, "H96–O97": 1.61, "Zr100–N112": 2.18, "O95–H96": 0.99}, "angles_deg": {"O97–H98–N112": 171, "Zr100–N112–H98": 107, "N112–Zr100–O95": 57, "H96–O95–Zr100": 91}, "imaginary_wavenumber_per_cm": 755, "bonded_neighbours_Å": {"O95": "H96 0.99, Si72 1.59", "H96": "O95 0.99", "O97": "H98 1.24, Si74 1.58", "H98": "O97 1.24, N112 1.27", "Zr100": "O99 1.98, O92 2.00, N112 2.18, C105 2.51, C103 2.51, C104 2.52, C102 2.52, C101 2.52", "N112": "H98 1.27, C111 1.47, C113 1.47, Zr100 2.18"}, "bader_charges_e": {"O95": -1.53, "H96": 0.67, "O97": -1.52, "H98": 0.57, "Zr100": 2.47, "N112": -1.22}, "gap_eV": {"r²SCAN+rVV10": 4.2, "HSE06-D3(BJ)": 5.24}, "dipole_e_Å": 0.34}, {"state": "intermediate 1", "is": "a minimum", "energy_eV": 0.13, "lengths_Å": {"H98–N112": 1.09, "Zr100–O95": 3.8, "O97–H98": 1.56, "H96–O97": 1.49, "Zr100–N112": 2.24, "O95–H96": 1.01}}, {"state": "saddle 2", "is": "a saddle", "energy_eV": 0.16, "lengths_Å": {"H98–N112": 1.08, "Zr100–O95": 3.17, "O97–H98": 1.56, "H96–O97": 1.42, "Zr100–N112": 2.26, "O95–H96": 1.04}, "angles_deg": {"O97–H98–N112": 172, "Zr100–N112–H98": 102, "N112–Zr100–O95": 64, "H96–O95–Zr100": 99}, "imaginary_wavenumber_per_cm": 29, "bonded_neighbours_Å": {"O95": "H96 1.04, Si72 1.60", "H96": "O95 1.04", "O97": "Si74 1.57", "H98": "N112 1.08", "Zr100": "O99 1.97, O92 1.99, N112 2.26, C103 2.51, C102 2.51, C105 2.52, C104 2.52, C101 2.53", "N112": "H98 1.08, C111 1.47, C113 1.48, Zr100 2.26"}, "bader_charges_e": {"O95": -1.54, "H96": 0.66, "O97": -1.55, "H98": 0.52, "Zr100": 2.48, "N112": -1.2}, "gap_eV": {"r²SCAN+rVV10": 4.13, "HSE06-D3(BJ)": 5.13}, "dipole_e_Å": 0.58}, {"state": "the path's end", "is": "a minimum", "energy_eV": -0.39, "lengths_Å": {"H98–N112": 1.03, "Zr100–O95": 2.22, "O97–H98": 1.81, "H96–O97": 0.98, "Zr100–N112": 2.31, "O95–H96": 2.64}, "bonded_neighbours_Å": {"O95": "Si72 1.61, Zr100 2.22", "H96": "O97 0.98", "O97": "H96 0.98, Si74 1.62", "H98": "N112 1.03", "Zr100": "O99 2.01, O92 2.02, O95 2.22, N112 2.31, C101 2.56, C102 2.57, C105 2.57, C104 2.58, C103 2.59", "N112": "H98 1.03, C111 1.47, C113 1.48, Zr100 2.31"}, "bader_charges_e": {"O95": -1.56, "H96": 0.65, "O97": -1.48, "H98": 0.46, "Zr100": 2.51, "N112": -1.16}, "gap_eV": {"r²SCAN+rVV10": 4.11, "HSE06-D3(BJ)": 5.01}, "dipole_e_Å": 0.37}, {"state": "the surface after the step", "is": "a minimum", "lengths_Å": {"Zr100–O95": 2.01, "H96–O97": 0.97, "O95–H96": 2.45}, "stiff_vibrations_per_cm": [3695], "bonded_neighbours_Å": {"O95": "Si72 1.62, Zr100 2.01", "H96": "O97 0.97", "O97": "H96 0.97, Si74 1.61", "Zr100": "O99 2.00, O95 2.01, O92 2.03, C105 2.51, C104 2.51, C101 2.52, C102 2.52, C103 2.53"}, "bader_charges_e": {"O95": -1.5, "H96": 0.64, "O97": -1.47, "Zr100": 2.51}, "gap_eV": {"r²SCAN+rVV10": 4.33, "HSE06-D3(BJ)": 5.22}, "band_edges_from_the_vacuum_eV": {"r²SCAN+rVV10": {"highest_filled": -6.68, "lowest_empty": -2.36}, "HSE06-D3(BJ)": {"highest_filled": -7.18, "lowest_empty": -1.96}}, "dipole_e_Å": -0.17}, {"state": "the leaving gas", "is": "a molecule of C₂H₇N", "lengths_Å": {"H98–N112": 1.01}, "bonded_neighbours_Å": {"H98": "N112 1.01", "N112": "H98 1.01, C113 1.45, C111 1.45"}, "bader_charges_e": {"H98": 0.34, "N112": -1.03}, "homo_lumo_gap_eV": {"r²SCAN+rVV10": 5.15, "HSE06-D3(BJ)": 5.61}}]}, "structures": {"about": "Positions in Å of the reacting groups and the atoms that hold them, with the vacuum along +z. The slab is periodic in its plane, so two bonded atoms may be printed a cell apart. The minima and saddles are r²SCAN+rVV10's.", "the path's start": "Si72 8.23 6.43 14.74; Si74 7.40 1.83 14.87; O95 8.21 5.11 15.65; H96 7.49 4.48 15.69; O97 7.40 2.72 16.21; H98 8.27 2.89 16.64; Zr100 11.47 3.21 16.58; C111 9.46 1.97 18.56; N112 9.76 3.16 17.76; C113 9.35 4.38 18.45; H114 9.97 2.01 19.54; H115 8.39 1.90 18.76; H116 9.77 1.07 18.04; H117 8.26 4.39 18.58; H118 9.81 4.45 19.44; H119 9.61 5.26 17.86", "saddle 1": "Si72 8.23 6.44 14.75; Si74 7.40 1.88 14.89; O95 8.24 5.17 15.71; H96 7.70 4.35 15.73; O97 7.52 2.80 16.16; H98 8.55 2.94 16.84; Zr100 11.34 3.25 16.59; C111 9.27 1.86 18.49; N112 9.47 3.09 17.70; C113 9.07 4.27 18.48; H114 9.86 1.88 19.41; H115 8.22 1.77 18.76; H116 9.56 0.99 17.91; H117 7.99 4.25 18.65; H118 9.57 4.29 19.45; H119 9.30 5.18 17.92", "saddle 2": "Si72 8.35 6.13 14.71; Si74 7.30 1.88 14.89; O95 8.66 4.72 15.40; H96 7.95 4.01 15.66; O97 7.37 2.81 16.15; H98 8.61 3.02 17.09; Zr100 11.24 3.32 16.59; C111 9.21 2.05 18.75; N112 9.36 3.20 17.84; C113 8.95 4.46 18.51; H114 9.84 2.17 19.63; H115 8.16 1.96 19.06; H116 9.49 1.14 18.22; H117 7.89 4.41 18.78; H118 9.54 4.62 19.41; H119 9.08 5.30 17.82", "the path's end": "Si72 8.66 5.52 14.59; Si74 7.19 2.03 14.76; O95 9.37 4.16 15.04; H96 6.86 3.96 15.82; O97 6.92 3.00 16.04; H98 8.40 3.46 16.97; Zr100 10.98 3.52 16.43; C111 8.77 2.51 18.69; N112 9.08 3.60 17.74; C113 8.79 4.92 18.32; H114 9.39 2.59 19.58; H115 7.72 2.56 18.98; H116 8.96 1.55 18.21; H117 7.73 5.01 18.58; H118 9.39 5.08 19.21; H119 9.02 5.71 17.59"}, "notes_on_the_results": {"doubts": ["The step draws O92 and O95, which are to hold Zr100, from 4.7 to 3.3 Å apart. Its energies include any strain of that, and may be far lower at a closer pair."]}, "run_times": ["search for the lowest product with the learned potential PET-MAD and D3(BJ), 3 runs (119 to 139 atoms): 551 to 927 s each on 16 vCPUs (AMD EPYC).", "first guesses at the step's saddles with the learned potential PET-MAD and D3(BJ), 3 runs (119 to 139 atoms): 502 to 616 s each on 16 vCPUs (Intel Xeon).", "relaxations with a learned potential, and not DFT, 3 runs (109 to 129 atoms): 19 to 81 s each on one shared H100.", "checks of the proposed structures with the learned potential PET-MAD and D3(BJ), 4 runs (119 to 139 atoms): 89 to 256 s each on 8 vCPUs (AMD EPYC).", "r²SCAN+rVV10 relaxation in our DFT code, with the learned potential PET-MAD choosing the steps, 16 runs (101 to 129 atoms): 30 to 146 s each on 16 vCPUs (AMD EPYC, Intel Xeon).", "r²SCAN+rVV10 single point in our DFT code, with a search for lower electronic states, 21 runs (101 to 129 atoms): 40 to 247 s each on 16 vCPUs (AMD EPYC, Intel Xeon).", "r²SCAN+rVV10 relaxation of a molecule in our DFT code, with the learned potential PET-MAD choosing the steps (38 atoms): 38 s on 16 vCPUs (AMD EPYC).", "r²SCAN+rVV10 single point of a molecule in our DFT code, with a search for lower electronic states (38 atoms): 39 s on 16 vCPUs (AMD EPYC).", "search for the step's paths with the learned potential PET-MAD and D3(BJ) (119 atoms): 5,883 s on 16 vCPUs (AMD EPYC).", "searches for saddles and their ends with a learned potential, and not DFT, 3 runs (119 atoms): 16 to 325 s each on one shared H100.", "turning groups about their bonds, with no energies: 3 s on 4 vCPUs (AMD EPYC).", "r²SCAN+rVV10 search for saddles and their ends in our DFT code, with the learned potential PET-MAD choosing the steps (119 atoms): 5,806 s on 16 vCPUs (AMD EPYC).", "r²SCAN+rVV10 relaxation of a molecule in our DFT code, with the learned potential PET-MAD choosing the steps, 2 runs (10 atoms): 26 to 39 s each on 8 vCPUs (AMD EPYC, Intel Xeon).", "r²SCAN+rVV10 single point of a molecule in our DFT code, with a search for lower electronic states, 2 runs (10 atoms): 25 to 39 s each on 8 vCPUs (AMD EPYC, Intel Xeon).", "rev-vdW-DF2 single point of a molecule in our DFT code, with a search for lower electronic states (10 atoms): 24 s on 8 vCPUs (Intel Xeon).", "RPBE single point of a molecule in our DFT code, with a search for lower electronic states (10 atoms): 16 s on 8 vCPUs (Intel Xeon).", "HSE06-D3(BJ) single point of a molecule in our DFT code, with a search for lower electronic states (10 atoms): 31 s on 8 vCPUs (Intel Xeon).", "ωB97M-V single point of a molecule in our DFT code, with a search for lower electronic states (10 atoms): 78 s on 8 vCPUs (AMD EPYC).", "rev-vdW-DF2 single point in our DFT code, with a search for lower electronic states (119 atoms): 91 s on 16 vCPUs (Intel Xeon).", "RPBE single point in our DFT code, with a search for lower electronic states (119 atoms): 64 s on 16 vCPUs (Intel Xeon).", "HSE06-D3(BJ) single point in our DFT code, with a search for lower electronic states (119 atoms): 15 s on one H100.", "ωB97M-V single point in our DFT code, with a search for lower electronic states (119 atoms): 26 s on one H100.", "rev-vdW-DF2 single points on 4 structures in our DFT code, with a search for lower electronic states (119 atoms): 189 s on 16 vCPUs (AMD EPYC).", "RPBE single points on 4 structures in our DFT code, with a search for lower electronic states (119 atoms): 114 s on 16 vCPUs (AMD EPYC).", "HSE06-D3(BJ) single points on 4 structures in our DFT code, with a search for lower electronic states (119 atoms): 51 s on one H100.", "ωB97M-V single points on 4 structures in our DFT code, with a search for lower electronic states (119 atoms): 109 s on one H100.", "r²SCAN+rVV10 force constants by finite differences in our DFT code, 5 runs (109 to 119 atoms): 828 to 3,140 s each on 16 vCPUs (AMD EPYC, Intel Xeon, Intel Xeon Platinum 8375C).", "r²SCAN+rVV10 force constants by finite differences in our DFT code (10 atoms): 345 s on 8 vCPUs (Intel Xeon)."]}